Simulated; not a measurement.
{"formula": "Ag2TiV2Se6", "space_group": "C2/m", "property": "band gap", "method": {"name": "HSE06, without phonons or spin–orbit coupling", "program": "dft", "known_error": "In our tests on 44 magnetic insulators of 3d metals, HSE06 missed the measured gap, mostly an edge of absorption, by 0.7 eV on average, and was usually too wide."}, "notes": ["HSE06 can open a false gap in a magnetic chalcogenide, pnictide or intermetallic compound of V, Cr, Fe, Co or Ni that is really a metal, or make a real gap far too wide: in one of our tests three times the measured one.", "Coordinates of k are in the reciprocal axes of the conventional cell.", "The remaining notes are on the crystal's structure and ground state.", "Without a U, r²SCAN can turn an insulating sulfide or selenide with moments into a metal, as r²SCAN did GaV₄S₈ in our tests, though most such metals had no gap in HSE06 either.", "r²SCAN can give a metal moments that are too large, or that the real one lacks, and can choose the wrong order."], "caution": "The crystal's structure or ground state is in some doubt; see the notes after the results.", "values": {"band_gap_eV": 0.16, "gap_type": "direct", "valence_top_at": "zone-boundary point k = (0, 0, 0.5)", "conduction_bottom_at": "zone-boundary point k = (0, 0, 0.5)", "least_direct_gap_eV": 0.16}, "structure": {"cell": {"a": 6.318, "b": 10.93, "c": 6.697, "beta": 92.8}, "sites": [["Ag", "4g", 0, 0.3282, 0], ["Ti", "2c", 0, 0, 0.5], ["V", "4h", 0, 0.3497, 0.5], ["Se", "4i", 0.317, 0, 0.2665], ["Se", "8j", 0.1707, 0.1675, 0.7149]], "relaxed_in": "r²SCAN", "starting_structure": "a calculated one from the Alexandria database"}, "ground_state": {"method": "r²SCAN", "program": "dft", "energy_above_hull_meV_per_atom": 36, "band_gap_eV": 0.0, "magnetic_order": "ferromagnetic", "kind_of_order_is_decided_in_this_method": false}, "notes_on_the_results": {"notes": ["Both edges belong to the majority spin.", "The remaining notes are on the crystal's structure and ground state.", "The magnetic order is undecided, since the lowest states are too close to rank with confidence."]}, "run_times": {"this_property": ["HSE06 single point with band energies, 4 runs (11 atoms, 63 k-points, spin-polarised): from 82 s (bands at 5 k-points) to 9.6 min (bands at 12 k-points) on 16 vCPUs, summing to 17 min.", "PBEsol+U single point, 2 runs (11 atoms, 12 k-points, spin-polarised): 11 to 14 s each on 4 vCPUs (Intel Xeon).", "PBEsol+U search for the lowest filling of the orbitals (11 atoms, 12 k-points, spin-polarised, light settings): 3.8 min on 4 vCPUs (Intel Xeon).", "Together these used 4.7 vCPU-hours."]}}